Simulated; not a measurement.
{"formula": "CuGa2S4", "space_group": "P-42m", "property": "Bader charges", "method": {"name": "r²SCAN, with Bader's analysis of the density", "program": "our DFT code", "known_error": "In our tests on over 100 crystals, our DFT code's and VASP's mean charges of an element differed by 0.01 e in the median, and by about 0.3 e at most, in perchlorates, where our DFT code's match a calculation with all the electrons."}, "notes": ["A Bader charge is not an oxidation state: in a salt it's usually smaller, and in an alloy it also counts how the atoms share the space.", "Our own script averages the atoms' charges, and gives any maximum of the density on a bond between two like atoms of a non-metal or metalloid to those atoms.", "Electrons between the atoms, as in an electride, count as an atom's unless the density has a maximum there."], "caution": "The crystal's structure or ground state is in some doubt; see the notes after the results.", "structure": {"cell": {"a": 5.086, "c": 5.487}, "sites": [["Cu", "1a", 0, 0, 0], ["Ga", "2f", 0.5, 0, 0.5], ["S", "4n", 0.2578, 0.2578, 0.2439]], "relaxed_in": "r²SCAN", "starting_structure": "a calculated one from the Alexandria database"}, "values": {"mean_charges_e": {"Cu": 0.66, "Ga": 1.3, "S": -0.82}, "mean_basin_volumes_Å3": {"Cu": 13.5, "Ga": 12.3, "S": 26.0}}, "ground_state": {"method": "r²SCAN", "program": "our DFT code", "energy_above_hull_meV_per_atom": 65, "magnetic_order": "antiferromagnetic"}, "notes_on_the_results": {"notes": ["The remaining notes are on the crystal's structure and ground state.", "DFT often gives a metal weak moments that the real one lacks, so this one's may not be real."]}, "run_times": {"this_property": ["Our DFT code, r²SCAN single point with Bader charges (14 atoms, 294 k-points, spin-polarised): 49 s on 16 vCPUs (AMD EPYC)."]}}